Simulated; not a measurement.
{"material": "amorphous SiO₂/largely crystalline HfO₂ with an oxide layer of 50% Be and 50% Nb", "family": "dipole layers between amorphous silica and largely crystalline hafnia", "design": {"dopant": "Nb", "codopant": "Be", "share": 50}, "added_cations_1e14_per_cm2": {"Be": 3.63, "Nb": 3.63}, "method": "Learned potentials made this structure. NEP89 quenched the two films, and PET-MAD relaxed them, and then, with every mass set to 25 u, melted the middle of the stack at 5000 K, held it at 3200 K for 4.5 ps, cooled it to 1400 K in 9 ps and then to 100 K, and relaxed it. r²SCAN at 500 eV (PAW, Γ point, dipole correction) then relaxed it for up to 12 steps, towards 0.12 eV/Å. Atoms tagged 0 stayed where the potentials put them, and those tagged 2 moved as one body. The undoped stacks' and crystalline oxides' values were calculated beforehand in the DFT code, with the same PAW files. A threshold shift is the vacuum step of a blank, which is the same stack with a layer of HfO₂, less this stack's.", "check_against_measurements": "This method missed its check: for six elements, differences between mean shifts were 0.32 V off, where 0.25 was allowed and predicting no change gives 0.44. That supports a large change's direction, and not its size. The other quantities are unchecked. No measured shift was compared for Be. No measured shift was compared for Nb.", "limits": "There is no silicon channel, gate metal or fixed charge, and the layer was put at the interface by hand. The potentials have no explicit long-range electrostatics. PET-MAD's energies favour large dipoles more than r²SCAN's do, so it probably exaggerates differences between layers. The slab's free faces can set its gap. The melt's height is fixed by an assumed volume for each oxide, which the added thickness mostly repeats.", "note": "This is one small glass. Its step scatters from glass to glass by 0.6 to 1.2 V, depending on the layer, so only the mean of many is a prediction. A state's shares are as the DFT code divides it among the atoms, and another division would give other shares.", "zero_of_the_shifts": "The blank only adds HfO₂ to HfO₂, which should shift nothing, yet its vacuum step lies 0.26 ± 0.05 V from that of the stack with no layer, for an unknown cause. So the zero of these shifts is unsure by about that much, and those from the blank were mostly more negative than the measured ones. This layer's mean shift is negative from the blank and positive from the stack with no layer, so the calculation doesn't show which way it moves a threshold.", "threshold_shift_of_all_cells_V": {"mean": -0.103, "standard_error": 0.074, "cells": 126, "mean_from_the_stack_with_no_layer": 0.166}, "r2SCAN": {"vacuum_step_hafnia_less_silica_eV": -1.522, "slab_gap_eV": 3.061, "highest_filled_state_shares": {"O": 0.95, "Si": 0.0, "Hf": 0.04, "Nb": 0.0, "Be": 0.0}, "lowest_empty_state_shares": {"O": 0.32, "Si": 0.0, "Hf": 0.07, "Nb": 0.61, "Be": 0.0}, "threshold_shift_V": -0.028, "largest_force_left_eV_per_angstrom": 0.077, "dopants": {"Be": {"effective_coordination_number": 3.29, "oxygen_bond_angstrom": 1.593, "share_of_its_oxygens_on_Si": 0.21, "share_of_its_oxygens_on_Hf": 0.79}, "Nb": {"effective_coordination_number": 4.71, "oxygen_bond_angstrom": 1.929, "share_of_its_oxygens_on_Si": 0.0, "share_of_its_oxygens_on_Hf": 0.89}}, "Si_O_Si_bridges": 44, "oxygens_on_one_Si": 8, "O_O_bonds": 0}, "structure_from_the_learned_potentials": {"cell_angstrom": [10.5, 10.5, 29.0], "elements": "O O Si O O O O O O O Si O O O Si Si O O Si Si O O Si Si O O Si O Si Si O Si Si Si Si Si O Si Si O Si O Si O O O O O Si O O O O O O Si O O O O O O O Si O O Si O O O O O Hf O O Hf O O O O O Hf Hf Hf O Hf O O O O Hf O O O Hf O O Hf Hf O O O O O O O Hf O O O Hf Hf Hf O O O O O O O O Hf O O O Hf Hf Hf O Hf O Hf O O Hf O O O O Hf Hf Hf O O O O O Nb Be O O Nb O Be Nb O Be O O O Be O Nb O O O", "tags": "0101110100101101000010010111110001110000000001010000111101111101111110002112122122111122222122111122112112122111211221212211211212222112112212211111111111111111111111", "positions_angstrom": [[8.918, 8.432, 8.532], [4.263, 9.183, 12.498], [9.775, 1.052, 7.298], [8.062, 10.05, 10.317], [10.16, 8.06, 10.758], [5.74, 0.33, 11.159], [4.837, 8.443, 8.13], [10.341, 6.212, 12.672], [6.283, 1.078, 8.746], [0.777, 1.049, 6.711], [7.291, 7.226, 12.7], [5.702, 6.305, 5.702], [0.766, 10.285, 10.956], [4.932, 6.598, 10.107], [7.134, 6.383, 6.574], [1.514, 9.11, 14.214], [3.78, 4.45, 5.447], [2.109, 9.531, 5.586], [1.842, 8.138, 6.428], [5.511, 2.351, 8.1], [5.59, 4.013, 14.724], [2.535, 3.349, 7.4], [4.111, 5.93, 6.097], [7.974, 3.794, 10.599], [6.579, 3.515, 7.877], [1.356, 8.333, 12.822], [0.519, 1.193, 10.126], [3.938, 4.918, 11.791], [0.649, 7.31, 11.794], [8.722, 8.544, 10.164], [4.159, 5.885, 7.721], [8.142, 3.76, 7.6], [2.794, 3.078, 8.97], [0.213, 0.422, 12.382], [2.414, 5.042, 11.192], [10.347, 4.57, 12.646], [8.94, 2.442, 6.999], [2.239, 0.499, 6.284], [9.228, 8.556, 6.941], [8.087, 7.658, 6.172], [5.133, 6.892, 8.564], [8.111, 5.044, 6.574], [3.501, 2.99, 6.136], [4.367, 2.756, 9.169], [4.866, 2.257, 6.626], [0.014, 1.865, 11.59], [2.849, 6.98, 5.778], [6.592, 4.667, 10.952], [3.508, 9.333, 8.459], [3.264, 0.193, 7.565], [6.653, 6.576, 8.116], [2.259, 8.384, 7.996], [7.776, 7.589, 11.175], [1.887, 6.571, 11.049], [10.286, 3.864, 14.089], [4.199, 10.352, 11.378], [0.204, 7.961, 6.484], [2.422, 4.44, 9.711], [7.598, 2.205, 10.682], [5.693, 6.719, 12.523], [7.032, 8.621, 13.592], [0.34, 8.684, 15.194], [8.663, 4.085, 9.11], [6.961, 0.774, 10.22], [3.579, 9.749, 9.996], [9.101, 4.182, 11.675], [5.324, 5.626, 11.334], [1.803, 1.916, 9.506], [3.386, 0.57, 18.244], [9.102, 10.183, 6.689], [2.8, 1.732, 5.353], [9.939, 0.973, 8.918], [10.33, 8.06, 23.22], [8.069, 3.806, 15.959], [6.057, 5.091, 17.575], [6.83, 2.812, 23.222], [5.202, 9.748, 15.42], [1.583, 4.105, 23.594], [3.33, 1.337, 21.833], [3.028, 3.2, 17.727], [10.328, 9.312, 21.636], [3.33, 2.811, 23.22], [8.683, 0.605, 17.802], [10.415, 8.742, 19.613], [1.877, 8.044, 19.747], [9.915, 3.168, 15.888], [8.58, 1.666, 23.647], [3.33, 6.588, 21.835], [6.831, 6.587, 21.834], [8.578, 9.355, 23.594], [8.58, 5.475, 22.122], [5.206, 6.861, 15.702], [10.331, 6.589, 21.831], [1.579, 1.664, 23.645], [6.805, 8.763, 19.577], [1.415, 0.242, 13.59], [10.149, 9.731, 17.891], [10.394, 4.081, 19.356], [3.33, 8.061, 23.222], [5.079, 1.665, 23.646], [8.537, 6.527, 16.24], [8.25, 9.429, 16.265], [10.329, 1.338, 21.834], [0.032, 4.264, 17.436], [3.302, 1.062, 11.902], [5.08, 6.915, 23.646], [4.968, 8.357, 14.117], [6.829, 9.31, 21.638], [10.329, 4.062, 21.64], [5.103, 10.498, 20.016], [7.081, 5.406, 15.544], [9.698, 7.99, 16.65], [6.831, 8.06, 23.221], [1.235, 0.18, 19.942], [8.545, 4.843, 19.841], [5.076, 4.106, 23.595], [8.576, 4.107, 23.596], [1.678, 2.931, 19.768], [6.83, 1.338, 21.834], [1.457, 5.397, 19.914], [8.582, 6.914, 23.647], [5.08, 0.224, 22.121], [6.65, 1.277, 14.076], [8.942, 0.138, 20.016], [3.33, 4.061, 21.636], [3.287, 4.322, 19.421], [6.688, 4.182, 19.337], [1.578, 0.225, 22.119], [5.093, 5.271, 20.019], [5.08, 5.475, 22.122], [5.079, 9.355, 23.595], [8.578, 0.226, 22.121], [6.829, 4.06, 21.638], [3.2, 6.055, 18.265], [3.418, 9.256, 19.417], [1.578, 9.356, 23.592], [3.815, 8.583, 17.47], [8.586, 7.962, 19.777], [3.33, 9.31, 21.637], [10.33, 2.811, 23.222], [7.978, 10.388, 14.565], [1.579, 5.475, 22.122], [1.578, 6.915, 23.646], [0.304, 7.187, 18.151], [8.885, 1.328, 15.905], [6.63, 7.627, 17.924], [3.582, 1.811, 14.42], [5.51, 1.326, 18.567], [1.715, 6.695, 18.862], [5.335, 1.799, 16.765], [1.356, 4.222, 12.09], [1.875, 1.816, 18.147], [4.91, 7.923, 19.632], [2.823, 1.136, 13.305], [5.29, 2.246, 14.934], [7.247, 2.298, 18.624], [3.887, 9.383, 16.169], [4.966, 2.818, 19.56], [10.088, 2.013, 18.846], [6.855, 10.343, 18.273], [10.307, 1.014, 20.065], [0.971, 1.778, 16.558], [4.991, 6.849, 17.667], [9.4, 10.434, 13.159], [7.781, 6.075, 13.689], [2.953, 8.897, 14.926]]}, "structure_after_r2SCAN": {"cell_angstrom": [10.5, 10.5, 29.0], "elements": "O O Si O O O O O O O Si O O O Si Si O O Si Si O O Si Si O O Si O Si Si O Si Si Si Si Si O Si Si O Si O Si O O O O O Si O O O O O O Si O O O O O O O Si O O Si O O O O O Hf O O Hf O O O O O Hf Hf Hf O Hf O O O O Hf O O O Hf O O Hf Hf O O O O O O O Hf O O O Hf Hf Hf O O O O O O O O Hf O O O Hf Hf Hf O Hf O Hf O O Hf O O O O Hf Hf Hf O O O O O Nb Be O O Nb O Be Nb O Be O O O Be O Nb O O O", "tags": "0101110100101101000010010111110001110000000001010000111101111101111110002112122122111122222122111122112112122111211221212211211212222112112212211111111111111111111111", "positions_angstrom": [[8.918, 8.432, 8.532], [4.235, 9.142, 12.333], [9.775, 1.052, 7.298], [8.084, 10.119, 10.3], [10.202, 8.193, 10.74], [5.745, 0.354, 11.151], [4.837, 8.443, 8.13], [10.405, 6.388, 12.616], [6.283, 1.078, 8.746], [0.777, 1.049, 6.711], [7.324, 7.354, 12.591], [5.702, 6.305, 5.702], [0.689, 10.408, 11.018], [4.921, 6.632, 10.106], [7.134, 6.383, 6.574], [1.607, 9.367, 14.109], [3.78, 4.45, 5.447], [2.109, 9.531, 5.586], [1.842, 8.138, 6.428], [5.511, 2.351, 8.1], [5.564, 4.45, 14.462], [2.535, 3.349, 7.4], [4.111, 5.93, 6.097], [7.95, 3.85, 10.59], [6.579, 3.515, 7.877], [1.463, 8.494, 12.768], [0.482, 1.271, 10.129], [3.923, 4.997, 11.803], [0.737, 7.47, 11.747], [8.755, 8.623, 10.136], [4.159, 5.885, 7.721], [8.142, 3.76, 7.6], [2.794, 3.078, 8.97], [0.081, 0.616, 12.388], [2.424, 5.137, 11.139], [10.331, 4.758, 12.549], [8.94, 2.442, 6.999], [2.239, 0.499, 6.284], [9.228, 8.556, 6.941], [8.087, 7.658, 6.172], [5.133, 6.892, 8.564], [8.111, 5.044, 6.574], [3.501, 2.99, 6.136], [4.367, 2.756, 9.169], [4.866, 2.257, 6.626], [-0.064, 2.027, 11.53], [2.849, 6.98, 5.778], [6.557, 4.697, 10.94], [3.508, 9.333, 8.459], [3.264, 0.193, 7.565], [6.653, 6.576, 8.116], [2.259, 8.384, 7.996], [7.792, 7.638, 11.06], [1.939, 6.683, 10.983], [10.225, 4.064, 13.983], [4.19, 10.393, 11.326], [0.204, 7.961, 6.484], [2.463, 4.472, 9.685], [7.582, 2.258, 10.694], [5.726, 6.809, 12.485], [7.043, 8.779, 13.412], [0.486, 8.883, 15.117], [8.663, 4.085, 9.11], [6.963, 0.819, 10.222], [3.543, 9.812, 9.961], [9.069, 4.355, 11.621], [5.319, 5.679, 11.341], [1.792, 1.944, 9.514], [3.316, 1.041, 17.995], [9.102, 10.183, 6.689], [2.8, 1.732, 5.353], [9.939, 0.973, 8.918], [10.277, 8.628, 22.932], [8.019, 4.175, 15.989], [6.012, 5.473, 17.358], [6.777, 3.38, 22.935], [5.457, 10.052, 15.092], [1.53, 4.674, 23.306], [3.277, 1.905, 21.545], [2.988, 3.66, 17.465], [10.275, 9.88, 21.349], [3.277, 3.379, 22.932], [8.623, 0.985, 17.548], [10.372, 9.224, 19.377], [1.853, 8.564, 19.44], [9.845, 3.495, 15.775], [8.527, 2.235, 23.359], [3.277, 7.156, 21.547], [6.778, 7.155, 21.546], [8.525, 9.924, 23.307], [8.527, 6.043, 21.834], [5.196, 7.178, 15.596], [10.278, 7.158, 21.543], [1.526, 2.233, 23.357], [6.752, 9.252, 19.337], [1.345, 0.478, 13.534], [10.12, 10.147, 17.647], [10.358, 4.628, 19.058], [3.277, 8.629, 22.934], [5.026, 2.233, 23.358], [8.479, 6.919, 16.05], [8.215, 9.781, 16.1], [10.276, 1.906, 21.546], [0.103, 4.736, 17.155], [3.317, 1.102, 11.864], [5.028, 7.483, 23.359], [5.025, 8.487, 13.968], [6.776, 9.879, 21.35], [10.276, 4.63, 21.352], [5.052, 11.015, 19.747], [7.053, 5.728, 15.423], [9.661, 8.352, 16.46], [6.778, 8.628, 22.934], [1.161, 0.747, 19.652], [8.501, 5.343, 19.549], [5.023, 4.674, 23.307], [8.523, 4.675, 23.309], [1.616, 3.45, 19.509], [6.777, 1.906, 21.547], [1.424, 5.914, 19.669], [8.529, 7.483, 23.359], [5.027, 0.793, 21.834], [6.551, 1.725, 13.819], [8.888, 0.682, 19.739], [3.277, 4.629, 21.349], [3.226, 4.793, 19.132], [6.667, 4.63, 19.099], [1.526, 0.793, 21.831], [5.054, 5.832, 19.661], [5.027, 6.043, 21.834], [5.026, 9.923, 23.307], [8.525, 0.794, 21.834], [6.776, 4.628, 21.351], [3.112, 6.553, 18.003], [3.401, 9.75, 19.135], [1.525, 9.924, 23.305], [3.996, 9.082, 17.249], [8.541, 8.491, 19.599], [3.277, 9.878, 21.349], [10.277, 3.379, 22.935], [7.685, 10.672, 14.431], [1.526, 6.044, 21.834], [1.526, 7.483, 23.359], [0.19, 7.577, 18.017], [8.716, 1.698, 15.685], [6.646, 7.987, 17.796], [3.481, 2.236, 14.207], [5.457, 1.828, 18.308], [1.656, 7.177, 18.63], [5.29, 2.168, 16.478], [1.322, 4.345, 12.007], [1.808, 2.279, 17.914], [4.867, 8.405, 19.469], [2.757, 1.379, 13.198], [5.207, 2.693, 14.656], [7.175, 2.744, 18.42], [4.118, 9.811, 15.914], [4.902, 3.327, 19.316], [10.022, 2.538, 18.54], [6.77, 10.793, 18.001], [10.238, 1.555, 19.769], [0.908, 2.123, 16.333], [4.983, 7.23, 17.608], [9.259, 10.646, 13.148], [7.867, 6.238, 13.568], [3.09, 9.337, 14.769]]}, "run_times": ["melt and quench of 2 cells with the learned potential PET-MAD, 64 runs (166 atoms): 3,505 to 8,430 s each on 4 vCPUs (AMD EPYC).", "r²SCAN relaxation, 128 runs (166 atoms): 115 to 928 s each on 16 vCPUs (AMD EPYC, Intel Xeon).", "HSE06 single point, 4 runs (166 atoms): 408 to 660 s each on 16 vCPUs (AMD EPYC, Intel Xeon)."]}